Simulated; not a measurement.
{"formula": "MnB", "space_group": "I4_1/amd", "property": "magnetic ground state among collinear orders", "method": {"name": "r²SCAN", "program": "dft", "known_error": "On metals of V to Ni other than oxides and halides in our tests, it told rightly whether a magnet has a net moment or is an antiferromagnet in 82 of 96, made strong magnets' net moments 14% too large on average, and gave moments to 13 of 22 that have no magnetic order. Its competing phases and elements may have used one too. Put on one zero, their energies agreed within 0.13 meV per atom in nine of ten, but about one magnetic run in fifty ended in another state."}, "notes": ["The moments are spins alone, and a site's is that within a sphere whose radius is about 0.4 of its atom's shortest bond.", "Moments that are too large can reverse the polarisation's sign, as they do in iron.", "In our tests r²SCAN made most magnetic metals' net moments too large, a few by over half. A weak moment can be several times too large, and even a large one may not be real."], "caution": "Some of these results are doubtful; see the notes after them.", "structure": {"origin_choice": 2, "cell": {"a": 2.962, "c": 15.304}, "sites": [["Mn", "8e", 0, 0.25, 0.0723], ["B", "8e", 0, 0.25, 0.2159]], "relaxed_in": "r²SCAN", "starting_structure": "a guess, made by putting other elements into another crystal's structure, and relaxing or resizing it with learned potentials"}, "values": {"magnetic_order": "ferromagnetic", "kind_of_order_is_decided_in_this_method": true, "net_moment_μB_per_formula_unit": 2.19, "magnetisation_T": 1.52, "site_moments_μB": {"Mn": 2.25, "B": -0.11}, "spin_polarisation_at_fermi_level_percent": -6, "list_of_orders": [{"order": "parallel spins", "energy_meV_per_magnetic_atom": 0}, {"order": "spins opposed in none of the Mn–Mn pairs at 2.64 Å, half at 2.67 Å and half at 5.64 Å", "energy_meV_per_magnetic_atom": 13.0}, {"order": "spins opposed in none of the Mn–Mn pairs at 2.64 Å, all at 2.67 Å and all at 5.64 Å", "energy_meV_per_magnetic_atom": 27}, {"order": "spins opposed in half of the Mn–Mn pairs at 2.64 Å, 1/4 at 2.67 Å and 3/4 at 5.64 Å", "energy_meV_per_magnetic_atom": 122}, {"order": "spins opposed in all of the Mn–Mn pairs at 2.64 Å, all at 2.67 Å and all at 5.64 Å", "energy_meV_per_magnetic_atom": 197}]}, "measured": ["Measured on MnB (Pnma): saturation moment per atom 0.97 μB (0 K).", "Measured on MnB (Pnma): saturation moment per atom 0.96 μB.", "Measured on MnB (Pnma): saturation moment per atom 0.96 μB (extrapolated to 0 K).", "Measured on MnB (Pnma): saturation moment per atom 0.92 μB (10 K, vibrating sample magnetometry).", "Measured on MnB (Pnma): saturation moment per atom 0.93 μB (VSM)."], "ground_state": {"method": "r²SCAN", "program": "dft", "energy_above_hull_meV_per_atom": 12}, "notes_on_the_results": {"notes": ["By their coarse meshes of k-points, the list's energies can be several meV off.", "The polarisation is averaged over about 0.1 eV, and is negative since it favours the minority spin.", "The crystal lies 12 meV per atom above another structure of this formula, a measured one (COD 4003013) in space group Pnma.", "This is the lowest state found from 17 collinear starts. The list's distances and energies, per Mn, are from rougher runs with fewer k-points, on the structure relaxed from parallel spins. With the two compared states relaxed and with the full k-points, the best other state lies 10.8 meV per Mn higher. The list leaves out further states, from +128 up."]}}